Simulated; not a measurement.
{"formula": "ScRu2Be2", "space_group": "P4/mbm", "property": "orbital make-up of the electronic states", "method": {"name": "r²SCAN, with Löwdin's projections of the states", "program": "our DFT code", "known_error": "In our tests on 61 crystals, our DFT code and VASP agreed within 0.05 eV on a centre and 1 point on a share nine times in ten, but another choice of orbitals often changes a share by 10 to 60% of itself, and typically moves a centre by 0.1 eV, or by 0.3 for an early metal's d and 0.7 for a metal's p."}, "notes": ["Our DFT code projects the states on free atoms' orbitals, made orthogonal by Löwdin's method, and our own script averages over energy, so counts and shares are approximate.", "A shell's centre is the mean energy of the middle 80% of its filled states, over all its element's atoms, and its marks are the means around their 10% and 90% points. Its count includes its share of the bonds, so a formally empty shell has one too.", "Energies are from the valence-band top, and states are counted down to −12 eV, or −17 for Sc 3d. A shell may have gaps between its marks, so its centre is a mean and needn't be a level. Weight in a distant band can pull a mark far out, and the centre too.", "The shares of the highest filled and the lowest empty state are means over any states that are degenerate with them. Those within 0.3 eV can differ, since a flatter band nearby can outweigh that state.", "The d shell of Sc is wide enough to take in part of the neighbours' states, so its weight in the filled states can be too high.", "The remaining notes are on the crystal's structure and ground state.", "r²SCAN can choose the wrong magnetic order, or give one to a crystal that really has none."], "caution": "Some of these results are doubtful; see the notes after them.", "values": {"filled_shells": {"Sc 3d": {"electrons_per_atom": 1.8, "centre_eV": -2.35, "lower_mark_eV": -4.6, "upper_mark_eV": -0.6}, "Ru 4d": {"electrons_per_atom": 7.3, "centre_eV": -2.4, "lower_mark_eV": -4.3, "upper_mark_eV": -0.8}}, "shares_within_0.3_eV_of_the_valence_band_top_percent": {"Ru 4d": 59, "Sc 3d": 19, "the rest": 22}, "shares_within_0.3_eV_of_the_conduction_band_bottom_percent": {"Ru 4d": 82, "Sc 3d": 11, "the rest": 7}, "shares_of_the_highest_filled_state_percent": {"Ru 4d": 31, "Sc 3d": 26, "the rest": 43}, "shares_of_the_lowest_empty_state_percent": {"Ru 4d": 69, "Sc 3d": 16, "the rest": 15}}, "structure": {"cell": {"a": 6.318, "c": 3.082}, "sites": [["Sc", "2a", 0, 0, 0], ["Ru", "4h", 0.1702, 0.6702, 0.5], ["Be", "4g", 0.384, 0.884, 0]], "relaxed_in": "r²SCAN", "starting_structure": "a calculated one from the Open Quantum Materials Database"}, "ground_state": {"method": "r²SCAN", "program": "our DFT code", "energy_above_hull_meV_per_atom": 2, "magnetic_order": "antiferromagnetic"}, "notes_on_the_results": {"notes": ["The rest of the states lies in shells that aren't named, such as most elements' outer s, or in no orbital, as between the atoms. At the highest filled state it is so large that the named shells are a poor description. Most metals' empty p shells aren't projected on, so their neighbours' counts and shares take in part of that weight.", "The remaining notes are on the crystal's structure and ground state.", "Calculated moments can open a gap as narrow as this crystal's in one that is really a metal, as r²SCAN's do in TaSe₂, though a real gap may also be wider.", "The ground state leaves out spin–orbit coupling, which is strong on Ru, and can change or remove the moments, and with them the order and any gap."]}, "run_times": {"this_property": ["Our DFT code, r²SCAN single point with density of states (20 atoms, 6×6×6 k-mesh, 9×9×9 k-mesh for the density of states, spin-polarised): 67 s on 16 vCPUs (Intel Xeon)."]}}